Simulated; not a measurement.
{"formula": "Zr3ZnAl3", "space_group": "C2/m", "property": "Bader charges", "method": {"name": "r²SCAN, with Bader's analysis of the density", "program": "our DFT code", "known_error": "In our tests on over 100 crystals, our DFT code's and VASP's mean charges of an element differed by 0.01 e in the median, and by about 0.3 e at most, in perchlorates, where our DFT code's match a calculation with all the electrons."}, "notes": ["Sites are numbered by element in the order of the structure's list, and are given only where an element's atoms differ by 0.05 e or more.", "A Bader charge is not an oxidation state: in a salt it's usually smaller, and in an alloy it also counts how the atoms share the space.", "Our own script averages the atoms' charges, and gives any maximum of the density on a bond between two like atoms of a non-metal or metalloid to those atoms.", "Electrons between the atoms, as in an electride, count as an atom's unless the density has a maximum there."], "caution": "The crystal's structure or ground state is in some doubt; see the notes after the results.", "values": {"mean_charges_e": {"Zr": 1.07, "Zn": -1.63, "Al": -0.53}, "charges_of_unlike_sites_e": {"Zr1": 1.08, "Zr2": 1.03, "Zr3": 1.1, "Al1": 0.14, "Al2": -1.0, "Al3": -0.72}, "mean_basin_volumes_Å3": {"Zr": 17.5, "Zn": 21.7, "Al": 19.2}}, "structure": {"cell": {"a": 10.826, "b": 3.478, "c": 14.687, "beta": 107.74}, "sites": [["Zr", "4i", 0.0061, 0, 0.1295], ["Zr", "4i", 0.1286, 0, 0.4259], ["Zr", "4i", 0.2514, 0, 0.7308], ["Zn", "4i", 0.2897, 0, 0.1283], ["Al", "4i", 0.3606, 0, 0.9705], ["Al", "4i", 0.3965, 0, 0.4239], ["Al", "4i", 0.4819, 0, 0.2772]], "relaxed_in": "r²SCAN", "starting_structure": "a calculated one from the Alexandria database"}, "ground_state": {"method": "r²SCAN", "program": "our DFT code", "energy_above_hull_meV_per_atom": 75, "magnetic_order": "none"}, "notes_on_the_results": {"notes": ["The remaining notes are on the crystal's structure and ground state.", "Started from a learned potential's guess instead, DFT relaxes the crystal into another form, with space group C2/m and 19.02 Å³ per atom, which is 13 meV per atom lower, and which the energy above the hull doesn't count."]}, "run_times": {"this_property": ["Our DFT code, r²SCAN single point with Bader charges (14 atoms, 405 k-points): 22 s on 16 vCPUs (AMD EPYC)."]}}